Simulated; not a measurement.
{"formula": "NiAlTeO6", "space_group": "P4_2nm", "property": "refractive index and optical absorption", "method": {"name": "r²SCAN+U by independent particles, moved to HSE06's gap, without excitons, local fields, phonons or spin–orbit coupling", "program": "dft", "known_error": "We have no test on magnets, and in our tests on 54 other crystals with direct gaps over 1.2 eV, it missed the refractive index measured below the gap by 3% on average."}, "notes": ["HSE06 can hold up moments and open a false gap in a compound that is really a metal, as many with one d electron or a mixed valence are.", "The onsets share the error of HSE06's gap. In our tests on 44 magnetic insulators of 3d metals, HSE06 missed the measured gap, mostly an edge of absorption, by 0.7 eV on average, and was usually too wide.", "The remaining notes are on the crystal's structure and ground state.", "In our tests on oxides, the gap in r²SCAN with a U missed measured ones by 0.5 eV on average, and was about as often too wide as too narrow.", "r²SCAN+U can choose the wrong magnetic order, or give one to a crystal that really has none."], "caution": "Some of these results are doubtful; see the notes after them.", "values": {"refractive_index_at_long_wavelengths": 2.25, "electronic_permittivity": 5.05, "refractive_index_at_589_nm": 2.54, "refractive_index_at_589_nm_by_polarisation": {"across c": 2.41, "along c": 2.78}, "birefringence_at_long_wavelengths": 0.311, "birefringence_at_589_nm": 0.375, "abbe_number": null, "onset_of_direct_absorption_at_1_per_μm_eV": 2.2, "onset_above_band_gap_eV": 0.06, "onset_of_direct_absorption_at_10_per_μm_eV": 2.79, "direct_absorption_at_589_nm_per_μm": 0, "efficiency_of_an_ideal_solar_cell_0.5_μm_thick_by_direct_absorption_percent": 17.9}, "structure": {"cell": {"a": 4.54, "c": 8.668}, "sites": [["Ni", "2a", 0, 0, 0], ["Al", "2a", 0, 0, 0.3308], ["Te", "2a", 0, 0, 0.6631], ["O", "4c", 0.1888, 0.1888, 0.4963], ["O", "4c", 0.1926, 0.1926, 0.1693], ["O", "4c", 0.194, 0.194, 0.8323]], "relaxed_in": "r²SCAN+U (U = 2.4 eV on Ni)", "starting_structure": "a calculated one from the Alexandria database"}, "ground_state": {"method": "r²SCAN+U", "program": "dft", "energy_above_hull_meV_per_atom": 57, "magnetic_order": "antiferromagnetic"}, "notes_on_the_results": {"notes": ["Every transition is moved up by 1.53 eV, which makes the least direct gap 2.18 eV, as in HSE06. The band gap in HSE06 is 2.14 eV, and without phonons nothing is absorbed between the two.", "The transition across r²SCAN+U's least direct gap is weak: its Kane energy 2|p|²/m is 0.02 eV, as a mean over polarisations (0.03 across c and 0.00 along c). That is summed over the 2 transitions within about 0.03 eV of the lowest. The first transition at that point whose mean Kane energy is 1 eV or more lies 2.71 eV higher.", "Some polarisation reaches 1 per μm at 2.18 eV, and at 2.28 eV all of them do, a spread of 0.09 eV. By axis, it is first reached at 2.19 eV across c and 2.27 eV along c.", "Up to 9 eV, the mean ε₂, smoothed, has 5 peaks, of which the lowest in energy and the most prominent are 5.0 at 3.2 eV, 5.7 at 5.1 eV, 3.0 at 6.0 eV and 2.7 at 7.1 eV.", "The mean index rises by 0.1407 from 656 to 486 nm, for an Abbe number of 11.0, which doesn't count, since the crystal absorbs at or near those wavelengths.", "Sunlight (AM1.5G) offers 11.8 mA/cm² above the band gap of 2.14 eV, of which a film 500 nm thick on a mirror, with no reflection at its front, absorbs 10.6. With only the radiative loss of a perfect absorber with that gap, a film's efficiency would be 17.9%. That is as uncertain as the absorption near the edge.", "The shift exceeds the gap that it corrects, so the strength of the absorption near the edge is uncertain. Where that absorption is strong, the index is uncertain too, even at long wavelengths. In a magnet one shift for all transitions is crude, and those within an ion's own shell, which colour many such crystals, are missing. If p, d or f levels of Te form a band edge, spin–orbit coupling mixes them, which can brighten a weak or forbidden transition, though not one that parity forbids, and can shrink the spread between polarisations.", "The order of its spins splits polarisations that the given structure makes alike, so the spread of the onsets is unsure, and the birefringence may owe something to that order.", "The remaining notes are on the crystal's structure and ground state.", "Against the structure on which the magnetic orders were first compared, the lowest one's relaxation strains the crystal by up to 1.7%."]}, "run_times": {"this_property": ["HSE06 single point with band energies (36 atoms, 24 k-points, bands at 7 k-points, spin-polarised): 2.0 min on 16 vCPUs (AMD EPYC).", "r²SCAN+U single point with independent-particle optics, 2 runs (36 atoms, 108 k-points, spin-polarised): 2.2 min (1 k-point for the optics, 64 empty bands) and 54 min (107 empty bands) on 16 vCPUs (AMD EPYC).", "Together these used 16 vCPU-hours."]}}